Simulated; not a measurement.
{"material": "amorphous AlN", "defect": "Hf in place of Al", "method": "These results are calculated by density functional theory, in the hybrid HSE06 unless a key names another functional. The film is modelled by 6 periodic cells, with no surface, which were chosen from 12 for a low energy and a wide gap. First the learned potential PET-MAD-S 1.6 quenched them from the melt at about 100 K/ps, with springs to keep hot anions from pairing. r²SCAN then aged each by keeping whichever of over 100 local disturbances lowered it, and r²SCAN+rVV10 relaxed it to zero stress. Plain r²SCAN then relaxed its atoms once more. Each site is a random Al atom of a cell. The film only relaxes about the defect, and isn't melted or annealed with it, so an impurity that was there during growth may be bonded otherwise. Our plane-wave PAW DFT code relaxed each charge at fixed volume and spin, first in r²SCAN (500 eV) from distorted starts and from the neighbouring charges' structures, and then in HSE06 (450 eV) from the best of those, at the k-point (¼, ¼, ¼), with Γ too for the band edges. Spin–orbit coupling and zero-point motion are left out. Charged cells have Kumagai and Oba's correction, and vertical levels that of Gake et al., both in our own code, with the film's dielectric constants from perturbation theory in r²SCAN, at Γ in one to three of its cells.", "known_error": "In our tests, mostly on vacancies, H and main-group guests in oxides and nitrides, a site's thermodynamic level in HSE06 moved by 0.05 eV in VASP at the same structures (root mean square), by 0.2 in a cell four times as large, and by 0.2 with 60% more starts, which moved a mean of six sites by 0.1. Most hardly moved, and a few by 1 eV or more. Those starts moved HSE06's vertical levels by 0.4 eV, and formation energies in both HSE06 and r²SCAN by 0.2, apart from two sites in Si₃N₄. Where we compared them, HSE06's gaps of such cells lay from about 1.5 eV under measured ones (SiO₂ and AlN) to about 1 over (Nb₂O₅), so whether a level near an edge is in a real film's gap isn't settled.", "check_against_measurements": "We found no measured level of an identified defect in an amorphous nitride. In HSE06, eleven vertical levels in amorphous oxides were 0.9 eV from measured absorption, photoemission and detrapping energies (root mean square), which misses our bar of 0.6, though an absorption also has the attraction that these leave out. The error in a change was 1.2 eV, against 2.1 for predicting none. HSE06's thermodynamic levels in two silicate glasses failed against redox potentials in melts: under 80% of pairs were in order, and changes were worse than predicting none. A melt compensates each charge and these cells don't, and the errors follow the defect's charge, by about 1 eV for each unit.", "definitions": "A level is the Fermi level at which two relaxed charges are equal in energy, whatever barrier lies between them. A vertical level keeps the atoms of its first charge, and has no attraction between electron and hole. Each method's edges are its own highest filled and lowest empty levels of the same cell with nothing added. They can be tail states, and they and the film's own traps can lie on the miscoordinated atoms that a fast quench leaves. U is the level at which a charge gains an electron less that at which it loses one. It is given only at sites where every carrier is on or beside the defect, and the spin on the Hf changes in both steps with no bond between anions made or broken, so its mean needn't be the difference of the mean levels. A carrier counts as spread if under about half of it lies in a sphere of 15 atoms' volume. So small a cell can't hold a shallow, hydrogen-like state. A state with no unpaired electron is spin-restricted. Each method has its own state of each charge, which is the lowest that it found, except that one with a spread carrier has to be 0.7 eV lower to count, and one with a carrier trapped elsewhere 0.5 eV. Charges that weren't tried can be lower, as the film itself can trap further carriers. A bond is any contact within 0.45 Å of the covalent radii's sum that no third atom bridges at over 80°. Formation energies have the Fermi level at the method's own valence edge, and exchange atoms with hcp Hf and fcc Al. They leave out what the glass itself gained, where undoing the defect shows a gain. If the Hf held all the change, its formal valence would be the charge plus 3. An atom's spin or share is that in its Voronoi cell.", "charges_tried": ["+1", "0", "−1"], "site": "1 of 6", "place_angstrom": [5.67, 0.58, 10.02], "bonds_of_the_Al_that_was_there_in_r2scan": "N at 1.83, N at 1.89, N at 1.90, N at 1.90 Å", "the_host_cells_atoms_by_number_of_bonds_in_r2scan": {"Al": {"3": 3, "4": 49, "5": 2}, "N": {"3": 2, "4": 51, "5": 1}}, "structure_before_relaxing_made_from_the_r2scan_host": {"lattice_angstrom": [[10.972, -0.127, -0.09], [-0.129, 10.337, -0.141], [-0.092, -0.14, 10.443]], "positions_angstrom": {"Al1": [5.47, 5.63, 4.34], "Al2": [7.01, 1.34, 4.86], "Al3": [6.74, 2.03, 1.72], "Al4": [10.19, 6.32, 4.29], "Al5": [3.84, 8.6, 9.27], "Al6": [10.75, 4.83, 9.37], "Al7": [0.8, 8.57, 9.4], "Al8": [9.38, 4.44, 1.67], "Al9": [1.65, 6.93, 5.14], "Al10": [2.84, 5.23, 2.66], "Al11": [7.05, 6.81, 0.55], "Al12": [7.99, 4.62, 7.83], "Al13": [0.64, 9.15, 3.95], "Al14": [5.4, 4.92, 1.94], "Al15": [9.89, 7.21, 7.39], "Al16": [7.62, 1.52, 7.86], "Al17": [5.3, 0.27, 7.46], "Al18": [8.82, 9.22, 3.79], "Al19": [3.38, 9.88, 4.87], "Al20": [5.1, 5.78, 8.97], "Al21": [0.51, 3.76, 3.93], "Al22": [2.85, 6.71, 0.05], "Al23": [0.71, 2.56, 0.64], "Al24": [2.01, 1.23, 3.03], "Al25": [10.78, 9.93, 0.9], "Al26": [3.81, 2.55, 0.87], "Al27": [4.61, 7.52, 6.63], "Al28": [10.83, 4.55, 6.49], "Al29": [7.0, 8.49, 8.48], "Al30": [8.34, 4.03, 4.35], "Al31": [1.98, 2.13, 6.27], "Al32": [9.34, 7.15, -0.18], "Al33": [4.79, 7.89, 2.25], "Al34": [5.08, 0.34, 2.57], "Al35": [6.36, 3.67, 9.68], "Al36": [7.57, 9.3, 1.2], "Al37": [2.52, 3.76, 8.76], "Al38": [2.58, 9.75, 1.14], "Al39": [0.64, 7.19, 1.79], "Al40": [4.37, 2.76, 3.86], "Al41": [7.81, 6.54, 2.83], "Al42": [3.14, 4.66, 5.68], "Al43": [10.6, 0.41, 8.47], "Al44": [9.1, 2.41, 10.29], "Al45": [0.74, 9.64, 6.51], "Al46": [8.67, 9.6, 6.28], "Al47": [2.26, 6.15, 7.94], "Al48": [7.73, 6.75, 5.73], "Al49": [2.4, 0.83, 9.16], "Al50": [5.85, 8.85, 4.79], "Al51": [9.99, 1.54, 5.62], "Al52": [9.47, 1.6, 2.7], "Al53": [5.18, 3.38, 6.76], "N54": [8.71, 6.1, 1.23], "N55": [3.77, 8.3, 0.71], "N56": [3.51, 0.99, 1.84], "N57": [4.13, 0.13, 9.01], "N58": [1.88, 8.89, 5.3], "N59": [8.19, 7.98, 7.05], "N60": [5.94, 7.04, 5.39], "N61": [6.19, 1.79, 6.59], "N62": [10.28, 0.98, 10.23], "N63": [6.8, 0.02, 8.61], "N64": [6.06, 4.54, 7.99], "N65": [1.33, 0.89, 7.56], "N66": [0.32, 3.02, 5.7], "N67": [9.24, 0.91, 7.22], "N68": [8.5, 4.9, 6.07], "N69": [7.76, 8.08, 10.09], "N70": [6.0, 5.39, 0.2], "N71": [1.4, 10.07, 10.19], "N72": [8.68, 7.36, 4.2], "N73": [1.93, 4.93, 4.28], "N74": [0.96, 4.72, 8.14], "N75": [0.52, 7.38, 3.55], "N76": [1.17, 9.91, 2.4], "N77": [2.24, 7.64, 8.94], "N78": [10.5, 3.85, 0.26], "N79": [7.4, 9.87, 4.85], "N80": [2.93, 1.44, 4.68], "N81": [0.0, 6.48, 6.11], "N82": [4.41, 6.22, 2.89], "N83": [2.27, 2.5, 10.09], "N84": [6.92, 4.95, 3.31], "N85": [10.84, 8.04, 0.34], "N86": [8.68, 2.14, 4.41], "N87": [3.38, 5.31, 9.24], "N88": [8.44, 2.71, 1.56], "N89": [4.63, 9.35, 6.15], "N90": [3.94, 3.73, 2.26], "N91": [9.92, 4.64, 3.47], "N92": [5.26, 7.59, 8.43], "N93": [9.4, 5.9, 8.72], "N94": [4.79, 4.11, 5.09], "N95": [5.9, 1.79, 3.42], "N96": [3.23, 3.27, 7.09], "N97": [8.01, 3.02, 8.94], "N98": [3.1, 6.41, 6.32], "N99": [10.26, 9.9, 5.0], "N100": [9.12, 10.03, 2.12], "N101": [0.51, 2.34, 2.6], "N102": [4.54, 9.26, 3.49], "N103": [6.39, 0.22, 1.23], "N104": [1.79, 5.93, 1.28], "N105": [6.67, 7.82, 2.07], "N106": [5.6, 2.51, 0.18], "N107": [10.71, 8.84, 7.85], "Hf108": [5.67, 0.58, 10.02]}}, "gap_in_hse06_ev": 3.72, "gap_in_r2scan_ev": 2.96, "levels": [{"charges": "+1/0", "above_valence_edge_in_hse06_ev": 2.98, "below_conduction_edge_in_hse06_ev": 0.75, "above_valence_edge_in_r2scan_ev": 2.32}, {"charges": "0/−1", "above_valence_edge_in_hse06_ev": 2.99, "below_conduction_edge_in_hse06_ev": 0.74, "above_valence_edge_in_r2scan_ev": 2.44}], "vertical_levels": [{"from_charge": "0", "to_charge": "+1", "above_valence_edge_in_hse06_ev": 1.68, "below_conduction_edge_in_hse06_ev": 2.04}], "u_by_charge_in_hse06_ev": {"0": 0.01}, "states_in_hse06": [{"charge": "+1", "unpaired_electrons": 0, "lowest_of_the_charges_tried_at_fermi_levels": "below 2.98 eV", "formation_energy_in_r2scan_ev": -0.76, "correction_included_in_hse06_ev": 0.49, "bonds_of_the_added_Hf": "N at 2.00, N at 2.03, N at 2.05, N at 2.08, N at 2.88 Å", "unpaired_electrons_tried_in_either_method": [0], "starts": {"HSE06": 1, "r²SCAN": 8}, "largest_force_ev_per_angstrom": 0.004, "relaxed_positions_of_atoms_that_moved_over_0.15_angstrom": {"Al3": [6.79, 2.11, 1.87], "Al5": [3.75, 8.55, 9.16], "N57": [4.0, 0.06, 8.84], "N103": [6.54, 0.24, 1.47], "Hf108": [5.55, 0.49, 10.16]}}, {"charge": "0", "unpaired_electrons": 1, "carriers": "on or beside the defect", "lowest_of_the_charges_tried_at_fermi_levels": "above 2.98 eV and below 2.99 eV", "formation_energy_in_r2scan_ev": 1.56, "bonds_of_the_added_Hf": "N at 2.02, N at 2.06, N at 2.12, N at 2.17 Å", "atoms_with_most_spin": [{"atom": "Hf108", "spin": 0.42}, {"atom": "Al16", "spin": 0.13, "from_the_added_atom_angstrom": 2.9, "bonds": "N at 1.87, N at 1.89, N at 1.93, N at 2.01 Å"}], "unpaired_electrons_tried_in_either_method": [1], "starts": {"HSE06": 1, "r²SCAN": 11}, "largest_force_ev_per_angstrom": 0.032, "relaxed_positions_of_atoms_that_moved_over_0.15_angstrom": {"Al3": [6.79, 2.13, 1.86], "Al17": [5.31, 0.26, 7.29], "Al18": [8.9, 9.26, 3.97], "Al29": [6.95, 8.27, 8.48], "Al46": [8.12, 9.7, 6.65], "N63": [6.91, -0.2, 8.26], "N99": [10.39, 10.02, 4.92], "N103": [6.55, 0.28, 1.37], "N106": [5.63, 2.65, 0.38], "Hf108": [5.81, 0.6, 9.95]}}, {"charge": "−1", "unpaired_electrons": 0, "carriers": "on or beside the defect", "lowest_of_the_charges_tried_at_fermi_levels": "above 2.99 eV", "formation_energy_in_r2scan_ev": 4.0, "correction_included_in_hse06_ev": -0.23, "bonds_of_the_added_Hf": "N at 2.01, N at 2.11, N at 2.13, N at 2.18 Å", "other_minima": [{"uncorrected_energy_over_this_in_hse06_ev": 0.23, "unpaired_electrons": 0}, {"uncorrected_energy_over_this_in_hse06_ev": 0.3, "unpaired_electrons": 2, "carriers": "some trapped elsewhere in the film"}], "unpaired_electrons_tried_in_either_method": [0, 2], "starts": {"HSE06": 3, "r²SCAN": 14}, "largest_force_ev_per_angstrom": 0.01, "relaxed_positions_of_atoms_that_moved_over_0.15_angstrom": {"Al3": [6.79, 2.15, 1.9], "Al6": [10.31, 4.51, 9.14], "Al12": [7.99, 4.79, 7.75], "Al16": [7.67, 1.75, 7.98], "Al17": [5.33, 0.24, 7.31], "Al18": [8.89, 9.28, 3.97], "Al29": [6.95, 8.26, 8.48], "Al35": [6.5, 3.61, 9.7], "Al46": [8.06, 9.74, 6.67], "N63": [6.9, -0.25, 8.24], "N68": [8.4, 4.97, 5.98], "N97": [8.56, 3.34, 8.77], "N99": [10.4, 10.03, 4.91], "N103": [6.55, 0.29, 1.35], "N106": [5.61, 2.71, 0.47], "Hf108": [5.93, 0.72, 9.94]}}]}